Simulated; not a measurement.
{"material": "amorphous Al₀.₆In₀.₄O₁.₂₉N₀.₁₄ on 4H-SiC", "family": "amorphous insulators on GaN and silicon carbide", "design": {"channel": "4H-SiC", "host": "Al", "guest": "In", "share": 0.4, "nitrogen": 0.1}, "what": "one cell of amorphous Al₀.₆In₀.₄O₁.₂₉N₀.₁₄", "formula": "Al30In20N6O66", "method": "Quenched from the melt with the learned potential PET-MAD, which also gave the vibrations, and relaxed with its cell in r²SCAN (our DFT code). The gap with vibrations is from one snapshot, so its difference from the gap at rest is noisy. A gap is at Γ. It passes over one filled level for every 20 anions, and up to as many empty ones that are spread over fewer than ten atoms. The optical permittivity is from r²SCAN in VASP.", "check_against_measurements": {"summary": "Barriers for holes were compared with 18 photoemission values from three groups, mostly of simple oxides on GaN. A change of insulator within one group's values was 0.63 eV off, against 1.03 eV for predicting no change, but among the metal oxides alone it was hardly better than predicting no change. Barriers for electrons failed the same check (1.6 eV off, no better than no change), and oxynitrides, the interface's own dipole and the other properties are unchecked.", "properties": {"barrier for holes": {"bar": "missed, with an error in a change of 0.63 eV, where 0.5 was allowed and predicting no change gives 1.03", "least_change_taken_as_resolved": "0.65 eV"}}, "failed": {"barrier for electrons": "an error in a change of 1.63 eV, against a bar of 0.50 and 1.60 for predicting no change"}}, "known_limit": "Against 12 measured cases on GaN and SiC, ten of this method's conduction edges were within about 0.8 eV, as often high as low. MgO's was about 3 eV too low, and that of an oxide of Al and Ti 1.5 eV too high. So a change in the barrier for electrons between insulators was no better than predicting none.", "caveats": ["By our own rule, a cell is partly crystallised if its cations' strongest Bragg peak is over half a perfect crystal's. Glassy ones have 0.15 to 0.4 of it, and some lie between.", "The hybrid's gaps of these glasses can miss those of real films by about 2 eV either way. Silica's is 9.9 eV against a measured 8.9 (Afanas'ev and Stesmans, 2000), and MgO's barriers on GaN are 2.3 eV for holes and 0.1 for electrons, against a measured 1.2 and 2.8 (Supardan and colleagues, 2019)."], "quench_ps": 14.4, "partly_crystallised": false, "density_g_cm3": 4.794, "optical_permittivity_zz": 3.63, "gap_ev": {"r2scan": 2.162, "hse06": 3.115, "dielectric_dependent_pbe0": 4.061, "dielectric_dependent_pbe0_with_vibrations": 3.93}, "cations": {"Al": {"anions_around": 4.567, "median_bond_angstrom": 1.813}, "In": {"anions_around": 5.25, "median_bond_angstrom": 2.171}}, "largest_force_left_ev_angstrom": 0.019, "structure_from_learned_potential": {"lattice_angstrom": [[11.376, 0.0, 0.0], [0.0, 11.376, 0.0], [0.0, 0.0, 11.376]], "sites_fractional": [["Al", 0.505, 0.1313, 0.5046], ["Al", 0.9472, 0.3753, 0.4123], ["O", 0.6083, 0.8059, 0.5046], ["Al", 0.5112, 0.55, 0.2388], ["N", 0.6817, 0.2787, 0.24], ["O", 0.7688, 0.9185, 0.7514], ["O", 0.0485, 0.9935, 0.45], ["In", 0.4986, 0.266, 0.2168], ["In", 0.3278, 0.6176, 0.4282], ["O", 0.4035, 0.2969, 0.3817], ["Al", 0.4411, 0.3823, 0.509], ["O", 0.6627, 0.5282, 0.2815], ["Al", 0.0187, 0.2749, 0.2071], ["O", 0.385, 0.689, 0.8021], ["N", 0.3672, 0.0225, 0.486], ["O", 0.2046, 0.5808, 0.2997], ["Al", 0.2832, 0.1469, 0.6056], ["In", 0.5035, 0.5541, 0.7577], ["O", 0.4607, 0.9212, 0.1886], ["In", 0.2091, 0.9147, 0.479], ["O", 0.0766, 0.3381, 0.0695], ["O", 0.9254, 0.3982, 0.2481], ["O", 0.1502, 0.0341, 0.1364], ["O", 0.8205, 0.8843, 0.3289], ["In", 0.6941, 0.9621, 0.4368], ["In", 0.1631, 0.4006, 0.6311], ["O", 0.2924, 0.5473, 0.0273], ["O", 0.6657, 0.4296, 0.8406], ["Al", 0.4284, 0.4643, 0.0176], ["O", 0.6991, 0.9658, 0.1299], ["O", 0.8497, 0.8963, 0.5451], ["Al", 0.1496, 0.9839, 0.7974], ["Al", 0.7695, 0.4239, 0.2301], ["O", 0.7744, 0.4522, 0.0745], ["O", 0.9467, 0.1497, 0.1395], ["Al", 0.1903, 0.6614, 0.0138], ["O", 0.1691, 0.3087, 0.2644], ["O", 0.4869, 0.5139, 0.4113], ["Al", 0.9068, 0.2664, 0.6772], ["Al", 0.962, 0.6156, 0.5477], ["O", 0.4992, 0.2156, 0.813], ["O", 0.123, 0.0831, 0.9171], ["O", 0.938, 0.2492, 0.8284], ["Al", 0.8192, 0.1644, 0.8842], ["O", 0.6084, 0.2552, 0.5055], ["Al", 0.9507, 0.8725, 0.4143], ["O", 0.7168, 0.2291, 0.9792], ["In", 0.7721, 0.119, 0.1934], ["O", 0.7973, 0.3734, 0.6737], ["O", 0.2407, 0.7854, 0.0972], ["N", 0.6587, 0.6512, 0.7804], ["O", 0.1252, 0.6764, 0.8727], ["In", 0.456, 0.8787, 0.5759], ["Al", 0.7154, 0.2484, 0.3975], ["O", 0.5482, 0.4453, 0.6158], ["Al", 0.557, 0.9636, 0.0613], ["O", 0.4047, 0.4392, 0.8556], ["O", 0.3371, 0.1349, 0.2522], ["O", 0.4286, 0.6802, 0.2644], ["Al", 0.3644, 0.2925, 0.8258], ["Al", 0.043, 0.5605, 0.8085], ["Al", 0.266, 0.2342, 0.3537], ["O", 0.7336, 0.1442, 0.7545], ["Al", 0.3643, 0.7999, 0.1969], ["O", 0.0081, 0.9172, 0.7611], ["In", 0.8883, 0.8663, 0.9001], ["Al", 0.6312, 0.0104, 0.7578], ["O", 0.9874, 0.2298, 0.3664], ["O", 0.2449, 0.2531, 0.7291], ["O", 0.415, 0.2332, 0.592], ["O", 0.0054, 0.8881, 0.0604], ["O", 0.0382, 0.8297, 0.2773], ["O", 0.4115, 0.4321, 0.1815], ["O", 0.2938, 0.2613, 0.963], ["N", 0.8011, 0.7436, 0.0024], ["O", 0.1971, 0.0297, 0.6596], ["O", 0.8718, 0.643, 0.2207], ["O", 0.5477, 0.0678, 0.3602], ["O", 0.2636, 0.8823, 0.8342], ["O", 0.8969, 0.5493, 0.8478], ["In", 0.7245, 0.7638, 0.6428], ["Al", 0.8956, 0.9785, 0.6653], ["O", 0.0078, 0.7406, 0.4738], ["In", 0.2229, 0.7219, 0.7171], ["In", 0.2918, 0.1183, 0.0707], ["In", 0.8399, 0.8216, 0.1668], ["O", 0.1211, 0.431, 0.8085], ["O", 0.5306, 0.3323, 0.0211], ["In", 0.6284, 0.696, 0.9598], ["In", 0.6299, 0.2919, 0.6947], ["O", 0.4964, 0.8312, 0.9851], ["O", 0.3078, 0.4655, 0.5505], ["O", 0.7908, 0.3821, 0.4263], ["O", 0.8867, 0.0436, 0.9455], ["O", 0.1904, 0.1948, 0.4854], ["O", 0.5079, 0.9004, 0.7503], ["O", 0.009, 0.3223, 0.5708], ["O", 0.6057, 0.03, 0.9146], ["O", 0.006, 0.5133, 0.4412], ["Al", 0.5637, 0.1797, 0.9518], ["Al", 0.4132, 0.8347, 0.8523], ["O", 0.7855, 0.113, 0.3859], ["O", 0.5957, 0.037, 0.5983], ["In", 0.0335, 0.6405, 0.3004], ["N", 0.8055, 0.6007, 0.5945], ["Al", 0.4056, 0.0057, 0.3157], ["O", 0.9345, 0.1217, 0.6151], ["Al", 0.0174, 0.0463, 0.0397], ["Al", 0.6751, 0.3816, 0.9855], ["In", 0.2039, 0.455, 0.1607], ["Al", 0.7719, 0.518, 0.751], ["N", 0.298, 0.7627, 0.5503], ["O", 0.0718, 0.5984, 0.6601], ["O", 0.0734, 0.5967, 0.0942], ["O", 0.5423, 0.5685, 0.0615], ["O", 0.4807, 0.1132, 0.0697], ["Al", 0.137, 0.8836, 0.1742], ["In", 0.8968, 0.5826, 0.0435], ["O", 0.2737, 0.8903, 0.2956], ["In", 0.6752, 0.5284, 0.4718], ["Al", 0.0338, 0.1472, 0.4877], ["In", 0.1085, 0.2761, 0.9026]]}, "structure_after_r2scan": {"lattice_angstrom": [[11.236, -0.026, -0.121], [-0.026, 11.482, -0.092], [-0.121, -0.092, 11.402]], "sites_fractional": [["Al", 0.5059, 0.1311, 0.5052], ["Al", 0.9494, 0.3764, 0.4135], ["O", 0.6052, 0.8066, 0.5037], ["Al", 0.5119, 0.5524, 0.2357], ["N", 0.684, 0.2737, 0.2413], ["O", 0.7686, 0.917, 0.751], ["O", 0.0459, 0.9955, 0.4485], ["In", 0.4986, 0.268, 0.2159], ["In", 0.3302, 0.6218, 0.4304], ["O", 0.4052, 0.2997, 0.3814], ["Al", 0.4382, 0.3853, 0.5094], ["O", 0.6621, 0.5224, 0.282], ["Al", 0.0189, 0.2761, 0.2081], ["O", 0.3819, 0.6887, 0.7965], ["N", 0.3649, 0.0261, 0.484], ["O", 0.205, 0.5795, 0.3023], ["Al", 0.2837, 0.1476, 0.6044], ["In", 0.4977, 0.5525, 0.7528], ["O", 0.4604, 0.9232, 0.185], ["In", 0.2073, 0.9156, 0.474], ["O", 0.0775, 0.3348, 0.0708], ["O", 0.927, 0.3996, 0.2493], ["O", 0.1528, 0.0315, 0.1383], ["O", 0.8178, 0.883, 0.3279], ["In", 0.6935, 0.9608, 0.4381], ["In", 0.1647, 0.4018, 0.6326], ["O", 0.29, 0.5439, 0.0272], ["O", 0.6651, 0.4296, 0.8396], ["Al", 0.4281, 0.4639, 0.0168], ["O", 0.7012, 0.965, 0.1277], ["O", 0.8486, 0.8976, 0.5454], ["Al", 0.1522, 0.9865, 0.7974], ["Al", 0.7689, 0.4197, 0.2298], ["O", 0.7735, 0.4506, 0.0758], ["O", 0.9486, 0.1488, 0.1407], ["Al", 0.1893, 0.6587, 0.0157], ["O", 0.1692, 0.312, 0.2684], ["O", 0.4861, 0.5172, 0.4139], ["Al", 0.9086, 0.2672, 0.6768], ["Al", 0.9608, 0.6174, 0.5484], ["O", 0.4988, 0.2143, 0.8136], ["O", 0.1289, 0.0835, 0.9212], ["O", 0.9403, 0.2473, 0.828], ["Al", 0.8219, 0.1633, 0.8839], ["O", 0.6146, 0.249, 0.5081], ["Al", 0.9486, 0.8722, 0.4159], ["O", 0.7189, 0.2294, 0.976], ["In", 0.7753, 0.1147, 0.1984], ["O", 0.7978, 0.3724, 0.6754], ["O", 0.2395, 0.7834, 0.0986], ["N", 0.6557, 0.6488, 0.7775], ["O", 0.1241, 0.6784, 0.8751], ["In", 0.4534, 0.8827, 0.5743], ["Al", 0.7191, 0.2454, 0.3998], ["O", 0.5504, 0.4418, 0.6149], ["Al", 0.5565, 0.9635, 0.0589], ["O", 0.4046, 0.4393, 0.855], ["O", 0.3387, 0.1375, 0.2499], ["O", 0.4311, 0.6823, 0.2645], ["Al", 0.3653, 0.293, 0.8272], ["Al", 0.0425, 0.5615, 0.8101], ["Al", 0.2667, 0.2336, 0.3537], ["O", 0.7341, 0.141, 0.7545], ["Al", 0.3666, 0.8005, 0.1967], ["O", 0.0089, 0.9191, 0.7614], ["In", 0.8884, 0.8656, 0.8995], ["Al", 0.6312, 0.0087, 0.7584], ["O", 0.9852, 0.2313, 0.3651], ["O", 0.245, 0.255, 0.7278], ["O", 0.4163, 0.2352, 0.5904], ["O", 0.0036, 0.8894, 0.0636], ["O", 0.0415, 0.829, 0.2809], ["O", 0.4124, 0.4323, 0.1803], ["O", 0.2962, 0.2637, 0.964], ["N", 0.8018, 0.7438, 0.9997], ["O", 0.2002, 0.0324, 0.6619], ["O", 0.8697, 0.646, 0.2199], ["O", 0.5484, 0.0656, 0.362], ["O", 0.2641, 0.8832, 0.8334], ["O", 0.8957, 0.5488, 0.8489], ["In", 0.7207, 0.7617, 0.6435], ["Al", 0.8944, 0.9813, 0.6662], ["O", 0.0048, 0.7414, 0.4756], ["In", 0.2168, 0.7262, 0.7151], ["In", 0.2899, 0.1179, 0.0667], ["In", 0.8397, 0.8218, 0.1654], ["O", 0.1181, 0.4313, 0.8076], ["O", 0.5317, 0.3325, 0.0209], ["In", 0.6267, 0.6933, 0.9572], ["In", 0.6292, 0.2888, 0.6951], ["O", 0.4977, 0.831, 0.9821], ["O", 0.3081, 0.4699, 0.5541], ["O", 0.7917, 0.3811, 0.4266], ["O", 0.8896, 0.0431, 0.9434], ["O", 0.1895, 0.1951, 0.4839], ["O", 0.5085, 0.8979, 0.7489], ["O", 0.0088, 0.3227, 0.5702], ["O", 0.6052, 0.0298, 0.9141], ["O", 0.0068, 0.5149, 0.4436], ["Al", 0.5642, 0.178, 0.9521], ["Al", 0.4139, 0.8328, 0.8487], ["O", 0.7888, 0.1102, 0.3895], ["O", 0.5933, 0.0356, 0.6003], ["In", 0.0329, 0.6401, 0.3025], ["N", 0.8042, 0.6006, 0.5955], ["Al", 0.4047, 0.0072, 0.3132], ["O", 0.9355, 0.1228, 0.6151], ["Al", 0.0193, 0.0461, 0.0418], ["Al", 0.6765, 0.3793, 0.9816], ["In", 0.2039, 0.4546, 0.1624], ["Al", 0.7698, 0.5172, 0.7498], ["N", 0.294, 0.7667, 0.5496], ["O", 0.0708, 0.6018, 0.6633], ["O", 0.0726, 0.5942, 0.0946], ["O", 0.5399, 0.5717, 0.0628], ["O", 0.4805, 0.1128, 0.0675], ["Al", 0.1367, 0.8826, 0.1752], ["In", 0.8934, 0.5831, 0.0439], ["O", 0.2767, 0.8916, 0.2945], ["In", 0.6758, 0.5249, 0.4722], ["Al", 0.0302, 0.1479, 0.4855], ["In", 0.1107, 0.2787, 0.9029]]}, "run_times": ["r²SCAN and HSE06 on the channel's crystal in our DFT code (8 atoms): 8 s on 16 vCPUs (Intel Xeon).", "melt, quench and vibrations of the glass with PET-MAD, 6 runs (122 atoms): 2,618 to 3,286 s each on 4 vCPUs (AMD EPYC).", "r²SCAN relaxation of the glass in our DFT code, 6 runs (122 atoms): 115 to 211 s each on 16 vCPUs (AMD EPYC, Intel Xeon).", "levels of the glass in our DFT code, once with HSE06 and twice with dielectric-dependent PBE0, 6 runs (122 atoms): 217 to 727 s each on 16 vCPUs (AMD EPYC, Intel Xeon).", "melt and quench of the insulator on the channel with PET-MAD, 10 runs (296 atoms): 1,375 to 2,156 s each on 16 vCPUs (AMD EPYC).", "r²SCAN relaxation of the stack in our DFT code, 10 runs (392 atoms): 170 to 705 s each on 16 vCPUs (AMD EPYC, Intel Xeon)."]}